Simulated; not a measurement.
{"formula": "Sr3Ca6Mg", "space_group": "P2_1/m", "property": "electric field gradients and quadrupole couplings", "method": {"name": "r²SCAN", "program": "dft", "known_error": "In our tests on 74 crystals, 83 quadrupole couplings of various elements lay typically 10% from the measured ones, and within 25% four times in five, though small ones can be far off."}, "notes": ["The gradients are for atoms at rest. Vzz is the tensor's principal value of largest size. A coupling is the size of eQVzz/h, for the isotope's tabulated quadrupole moment Q (Stone, IAEA, INDC(NDS)-0833, 2021). A site's number counts its element's sites in the structure's order."], "caution": "Some of these results are doubtful; see the notes after them.", "values": {"sites": {"Sr1": {"Vzz_1e21_V_per_m2": -2.26, "asymmetry": 0.04, "isotope": "87Sr", "quadrupole_coupling_size_MHz": 16.7, "highest_NQR_line_MHz": 2.78}, "Sr2": {"Vzz_1e21_V_per_m2": -0.72, "asymmetry": 0.24, "isotope": "87Sr", "quadrupole_coupling_size_MHz": 5.3, "highest_NQR_line_MHz": 0.879}, "Sr3": {"Vzz_1e21_V_per_m2": -1.13, "asymmetry": 0.23, "isotope": "87Sr", "quadrupole_coupling_size_MHz": 8.35, "highest_NQR_line_MHz": 1.39}, "Ca1": {"Vzz_1e21_V_per_m2": -0.81, "asymmetry": 0.29, "isotope": "43Ca", "quadrupole_coupling_size_MHz": 0.796, "highest_NQR_line_MHz": 0.169}, "Ca2": {"Vzz_1e21_V_per_m2": 0.42, "asymmetry": 0.79, "isotope": "43Ca", "quadrupole_coupling_size_MHz": 0.415, "highest_NQR_line_MHz": 0.083}, "Ca3": {"Vzz_1e21_V_per_m2": -1.13, "asymmetry": 0.04, "isotope": "43Ca", "quadrupole_coupling_size_MHz": 1.11, "highest_NQR_line_MHz": 0.238}, "Ca4": {"Vzz_1e21_V_per_m2": -0.21, "asymmetry": 0.7, "isotope": "43Ca", "quadrupole_coupling_size_MHz": 0.205, "highest_NQR_line_MHz": 0.042}, "Ca5": {"Vzz_1e21_V_per_m2": 0.63, "asymmetry": 0.04, "isotope": "43Ca", "quadrupole_coupling_size_MHz": 0.622, "highest_NQR_line_MHz": 0.133}, "Ca6": {"Vzz_1e21_V_per_m2": -0.35, "asymmetry": 0.16, "isotope": "43Ca", "quadrupole_coupling_size_MHz": 0.341, "highest_NQR_line_MHz": 0.073}, "Mg": {"Vzz_1e21_V_per_m2": -0.45, "asymmetry": 0.51, "Vzz_axis": "along b", "isotope": "25Mg", "quadrupole_coupling_size_MHz": 2.18, "highest_NQR_line_MHz": 0.626}}}, "structure": {"cell": {"a": 11.847, "b": 5.922, "c": 12.792, "beta": 95.8}, "sites": [["Sr", "2e", 0.046, 0.25, 0.4062], ["Sr", "2e", 0.2595, 0.25, 0.0216], ["Sr", "2e", 0.8488, 0.25, 0.7801], ["Ca", "2e", 0.1831, 0.25, 0.7069], ["Ca", "2e", 0.3844, 0.25, 0.3409], ["Ca", "2e", 0.5416, 0.25, 0.8815], ["Ca", "2e", 0.6395, 0.25, 0.1839], ["Ca", "2e", 0.7015, 0.25, 0.4787], ["Ca", "2e", 0.9386, 0.25, 0.0968], ["Mg", "2e", 0.4503, 0.25, 0.6191]], "relaxed_in": "r²SCAN", "starting_structure": "a calculated one from the Alexandria database"}, "ground_state": {"method": "r²SCAN", "program": "dft", "energy_above_hull_meV_per_atom": 42, "magnetic_order": "none"}, "notes_on_the_results": {"notes": ["At Mg, a coarser mesh of k-points changes the gradient by 5%.", "At Sr1, Sr2, Sr3, Ca1, Ca2, Ca3, Ca4, Ca5 and Ca6, a coarser mesh of k-points may change the gradient by up to a quarter, or by 0.04 × 10²¹ V/m² where it is small."]}, "run_times": {"this_property": ["r²SCAN single point with electric field gradients, 2 runs (20 atoms): 29 s (108 k-points) and 47 s (224 k-points) on 16 vCPUs (AMD EPYC)."]}}